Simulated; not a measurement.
{"material": "amorphous SiO₂/largely crystalline HfO₂ with an oxide layer of 75% Ba and 25% Nb", "family": "dipole layers between amorphous silica and largely crystalline hafnia", "design": {"dopant": "Nb", "codopant": "Ba", "share": 75}, "added_cations_1e14_per_cm2": {"Ba": 5.44, "Nb": 1.81}, "method": "Learned potentials made this structure. NEP89 quenched the two films, and PET-MAD relaxed them, and then, with every mass set to 25 u, melted the middle of the stack at 5000 K, held it at 3200 K for 4.5 ps, cooled it to 1400 K in 9 ps and then to 100 K, and relaxed it. r²SCAN at 500 eV (PAW, Γ point, dipole correction) then relaxed it for up to 12 steps, towards 0.12 eV/Å. Atoms tagged 0 stayed where the potentials put them, and those tagged 2 moved as one body. The undoped stacks' and crystalline oxides' values were calculated beforehand in the DFT code, with the same PAW files. A threshold shift is the vacuum step of a blank, which is the same stack with a layer of HfO₂, less this stack's.", "check_against_measurements": "This method missed its check: for six elements, differences between mean shifts were 0.32 V off, where 0.25 was allowed and predicting no change gives 0.44. That supports a large change's direction, and not its size. The other quantities are unchecked. No measured shift was compared for Ba. No measured shift was compared for Nb.", "limits": "There is no silicon channel, gate metal or fixed charge, and the layer was put at the interface by hand. The potentials have no explicit long-range electrostatics. PET-MAD's energies favour large dipoles more than r²SCAN's do, so it probably exaggerates differences between layers. The slab's free faces can set its gap. The melt's height is fixed by an assumed volume for each oxide, which the added thickness mostly repeats.", "note": "This is one small glass. Its step scatters from glass to glass by 0.6 to 1.2 V, depending on the layer, so only the mean of many is a prediction. A state's shares are as the DFT code divides it among the atoms, and another division would give other shares.", "zero_of_the_shifts": "The blank only adds HfO₂ to HfO₂, which should shift nothing, yet its vacuum step lies 0.26 ± 0.05 V from that of the stack with no layer, for an unknown cause. So the zero of these shifts is unsure by about that much, and those from the blank were mostly more negative than the measured ones.", "threshold_shift_of_all_cells_V": {"mean": -1.18, "standard_error": 0.075, "cells": 127, "mean_from_the_stack_with_no_layer": -0.92}, "r2SCAN": {"vacuum_step_hafnia_less_silica_eV": -0.602, "slab_gap_eV": 3.741, "highest_filled_state_shares": {"O": 0.95, "Si": 0.0, "Hf": 0.04, "Ba": 0.0, "Nb": 0.0}, "lowest_empty_state_shares": {"O": 0.35, "Si": 0.01, "Hf": 0.1, "Ba": 0.01, "Nb": 0.53}, "threshold_shift_V": -0.78, "largest_force_left_eV_per_angstrom": 0.333, "dopants": {"Ba": {"effective_coordination_number": 5.95, "oxygen_bond_angstrom": 2.731, "share_of_its_oxygens_on_Si": 0.59, "share_of_its_oxygens_on_Hf": 0.52}, "Nb": {"effective_coordination_number": 5.09, "oxygen_bond_angstrom": 1.943, "share_of_its_oxygens_on_Si": 0.18, "share_of_its_oxygens_on_Hf": 0.73}}, "Si_O_Si_bridges": 42, "oxygens_on_one_Si": 12, "O_O_bonds": 0}, "structure_from_the_learned_potentials": {"cell_angstrom": [10.5, 10.5, 30.0], "elements": "O O O O O O O O Si O Si O O O Si O Si O O Si O Si O O Si Si Si O O O Si O O O Si O Si O O O Si O O O O O O O O Si Si Si Si O Si O O O O Si O O Si O Si O Si O O O Si Si Hf O O Hf Hf O O O O Hf O O O O O Hf O Hf O O O O Hf O O Hf O Hf O Hf O O O O O O Hf O O O O Hf Hf Hf O Hf O O Hf O O O Hf O Hf O O O Hf Hf O O Hf O Hf O O O Hf O Hf O Ba O O Nb O Ba O O Ba Ba O O Ba O Nb O Ba O O", "tags": "0010101011011011001010000001111001010101011010001010001011110011101010112121222212122121111211212112121222112222121121221121221221221121111212111111111111111111111", "positions_angstrom": [[5.346, 7.885, 5.619], [6.791, 5.822, 6.02], [1.846, 2.318, 12.946], [0.037, 2.566, 6.835], [0.698, 9.352, 14.579], [3.437, 4.273, 8.254], [8.09, 5.091, 12.06], [1.665, 0.792, 5.867], [2.285, 7.787, 17.601], [4.321, 2.4, 9.722], [1.586, 2.216, 6.629], [7.083, 5.04, 9.728], [0.613, 8.856, 11.209], [2.336, 8.826, 7.365], [7.347, 10.298, 9.529], [1.177, 4.109, 14.977], [7.77, 0.373, 6.467], [4.191, 5.452, 5.995], [6.178, 3.308, 11.489], [1.474, 7.513, 7.842], [0.366, 1.069, 11.127], [8.383, 5.905, 6.289], [7.542, 0.557, 8.063], [5.347, 9.317, 7.815], [9.937, 8.491, 6.079], [5.214, 8.133, 8.93], [2.143, 9.734, 6.004], [0.23, 1.844, 15.062], [4.631, 8.07, 12.937], [4.249, 7.892, 10.177], [10.064, 10.138, 11.274], [5.153, 6.782, 8.014], [8.458, 3.424, 8.154], [10.292, 3.562, 12.058], [2.932, 2.97, 9.069], [3.187, 7.955, 16.259], [5.375, 6.476, 6.417], [4.638, 1.285, 12.165], [8.534, 5.994, 7.914], [2.593, 6.927, 11.797], [9.028, 3.075, 6.656], [9.385, 10.16, 12.755], [9.782, 4.868, 9.959], [8.937, 9.77, 6.168], [0.143, 6.297, 11.8], [9.098, 7.178, 5.542], [3.725, 9.862, 5.563], [1.899, 6.135, 7.062], [8.862, 10.111, 10.184], [8.52, 4.809, 9.024], [4.277, 7.214, 11.69], [2.922, 4.879, 6.823], [5.168, 9.394, 6.187], [10.449, 7.977, 7.533], [9.656, 9.241, 14.148], [0.84, 8.941, 5.3], [6.642, 8.792, 9.648], [1.848, 3.142, 10.317], [9.173, 7.746, 13.951], [1.63, 2.579, 14.6], [6.382, 10.398, 5.754], [2.355, 1.893, 8.015], [1.209, 7.33, 11.007], [6.549, 0.946, 10.386], [5.32, 1.928, 10.924], [8.192, 1.866, 5.959], [1.011, 2.508, 11.58], [2.261, 3.598, 6.031], [1.485, 7.149, 9.428], [8.988, 4.465, 5.804], [9.691, 4.991, 11.557], [6.579, 4.857, 11.232], [3.989, 2.451, 24.275], [10.421, 4.444, 17.881], [2.7, 4.204, 24.645], [4.874, 7.044, 17.105], [1.324, 4.203, 23.175], [0.202, 9.454, 22.879], [7.982, 5.946, 22.685], [7.976, 9.448, 22.684], [2.939, 6.445, 18.265], [3.986, 9.451, 24.276], [8.152, 3.445, 15.145], [5.455, 5.952, 22.877], [5.14, 7.701, 24.696], [6.549, 4.237, 21.121], [2.728, 9.452, 22.693], [9.864, 3.476, 16.075], [0.399, 6.229, 19.496], [0.019, 2.938, 19.267], [4.072, 0.76, 19.972], [7.946, 7.7, 24.637], [6.877, 0.691, 21.065], [5.891, 6.19, 18.663], [1.323, 7.704, 23.177], [0.247, 9.726, 19.79], [2.695, 0.702, 24.647], [2.097, 9.5, 20.44], [1.398, 4.114, 21.024], [3.992, 5.951, 24.273], [7.83, 9.826, 19.136], [6.575, 4.203, 23.17], [1.924, 2.429, 18.897], [10.386, 7.704, 24.7], [5.142, 4.202, 24.698], [2.698, 7.704, 24.648], [5.604, 8.766, 18.485], [6.051, 0.516, 17.09], [9.234, 9.451, 24.268], [2.732, 5.955, 22.692], [0.204, 2.454, 22.879], [5.45, 9.454, 22.88], [3.843, 4.346, 20.186], [9.236, 2.453, 24.269], [5.884, 0.259, 19.187], [7.312, 7.798, 19.145], [5.138, 0.703, 24.7], [2.981, 2.412, 20.549], [7.945, 0.704, 24.633], [10.385, 0.702, 24.697], [2.307, 5.916, 20.319], [6.428, 2.23, 18.994], [7.948, 4.205, 24.646], [5.138, 5.463, 16.07], [6.568, 0.703, 23.168], [7.978, 2.46, 22.685], [9.015, 9.988, 20.703], [0.207, 5.954, 22.884], [10.389, 4.201, 24.699], [1.44, 7.711, 21.152], [1.321, 0.703, 23.175], [9.236, 5.95, 24.271], [1.668, 0.855, 21.138], [8.929, 7.93, 20.61], [6.57, 7.703, 23.167], [6.502, 7.435, 21.029], [5.338, 5.826, 20.531], [8.388, 5.943, 19.085], [8.508, 7.776, 17.417], [2.73, 2.449, 22.693], [9.403, 5.992, 20.822], [5.452, 2.454, 22.879], [7.62, 2.595, 20.538], [8.674, 10.061, 15.275], [1.218, 6.705, 14.546], [2.455, 9.113, 18.499], [9.193, 3.99, 20.494], [6.809, 9.85, 15.861], [3.861, 7.093, 20.62], [3.495, 10.288, 13.752], [9.698, 2.126, 17.621], [2.941, 2.014, 15.32], [4.674, 3.132, 16.979], [0.304, 10.426, 17.057], [0.749, 7.558, 17.134], [6.102, 8.128, 15.839], [7.813, 1.81, 13.342], [9.551, 5.66, 15.974], [9.774, 6.364, 17.708], [9.355, 1.484, 20.258], [7.338, 6.068, 14.635], [6.104, 0.099, 14.417], [5.369, 5.882, 11.614]]}, "structure_after_r2SCAN": {"cell_angstrom": [10.5, 10.5, 30.0], "elements": "O O O O O O O O Si O Si O O O Si O Si O O Si O Si O O Si Si Si O O O Si O O O Si O Si O O O Si O O O O O O O O Si Si Si Si O Si O O O O Si O O Si O Si O Si O O O Si Si Hf O O Hf Hf O O O O Hf O O O O O Hf O Hf O O O O Hf O O Hf O Hf O Hf O O O O O O Hf O O O O Hf Hf Hf O Hf O O Hf O O O Hf O Hf O O O Hf Hf O O Hf O Hf O O O Hf O Hf O Ba O O Nb O Ba O O Ba Ba O O Ba O Nb O Ba O O", "tags": "0010101011011011001010000001111001010101011010001010001011110011101010112121222212122121111211212112121222112222121121221121221221221121111212111111111111111111111", "positions_angstrom": [[5.346, 7.885, 5.619], [6.791, 5.822, 6.02], [1.86, 2.407, 12.904], [0.037, 2.566, 6.835], [0.88, 9.626, 14.561], [3.437, 4.273, 8.254], [8.101, 5.119, 12.047], [1.665, 0.792, 5.867], [2.862, 8.296, 17.57], [4.303, 2.41, 9.766], [1.586, 2.216, 6.629], [7.089, 5.027, 9.732], [0.596, 8.881, 11.19], [2.336, 8.826, 7.365], [7.342, 10.306, 9.54], [1.422, 4.283, 14.944], [7.77, 0.373, 6.467], [4.191, 5.452, 5.995], [6.199, 3.312, 11.512], [1.474, 7.513, 7.842], [0.423, 1.096, 11.042], [8.383, 5.905, 6.289], [7.542, 0.557, 8.063], [5.347, 9.317, 7.815], [9.937, 8.491, 6.079], [5.214, 8.133, 8.93], [2.143, 9.734, 6.004], [0.161, 2.157, 15.003], [4.582, 8.014, 12.968], [4.254, 7.911, 10.178], [10.08, 10.198, 11.261], [5.153, 6.782, 8.014], [8.458, 3.424, 8.154], [10.276, 3.567, 12.025], [2.932, 2.97, 9.069], [3.796, 8.388, 16.253], [5.375, 6.476, 6.417], [4.66, 1.301, 12.206], [8.534, 5.994, 7.914], [2.58, 6.934, 11.761], [9.028, 3.075, 6.656], [9.472, 10.32, 12.76], [9.791, 4.885, 9.94], [8.937, 9.77, 6.168], [0.138, 6.315, 11.78], [9.098, 7.178, 5.542], [3.725, 9.862, 5.563], [1.899, 6.135, 7.062], [8.856, 10.13, 10.197], [8.52, 4.809, 9.024], [4.267, 7.204, 11.68], [2.922, 4.879, 6.823], [5.168, 9.394, 6.187], [10.449, 7.977, 7.533], [9.836, 9.444, 14.156], [0.84, 8.941, 5.3], [6.649, 8.788, 9.636], [1.832, 3.196, 10.282], [9.477, 7.919, 13.928], [1.636, 2.689, 14.538], [6.382, 10.398, 5.754], [2.355, 1.893, 8.015], [1.188, 7.357, 10.996], [6.513, 0.942, 10.356], [5.337, 1.936, 10.96], [8.192, 1.866, 5.959], [1.013, 2.537, 11.539], [2.261, 3.598, 6.031], [1.478, 7.161, 9.421], [8.988, 4.465, 5.804], [9.697, 5.006, 11.539], [6.58, 4.855, 11.238], [4.68, 3.165, 24.333], [10.942, 4.976, 17.924], [3.391, 4.918, 24.703], [5.334, 7.195, 17.076], [2.014, 4.917, 23.233], [0.892, 10.168, 22.936], [8.672, 6.66, 22.742], [8.666, 10.162, 22.742], [3.488, 6.969, 18.309], [4.676, 10.165, 24.333], [8.481, 3.896, 15.302], [6.145, 6.666, 22.935], [5.83, 8.415, 24.754], [7.23, 4.972, 21.174], [3.418, 10.166, 22.75], [10.208, 3.912, 16.191], [1.026, 6.856, 19.488], [0.723, 3.536, 19.324], [4.994, 1.913, 19.686], [8.636, 8.414, 24.694], [7.599, 1.427, 21.096], [6.481, 6.968, 18.73], [2.013, 8.418, 23.235], [0.841, 10.43, 19.842], [3.385, 1.416, 24.704], [2.629, 10.086, 20.423], [2.076, 4.809, 21.097], [4.682, 6.665, 24.331], [8.553, 10.536, 19.145], [7.265, 4.917, 23.228], [2.668, 3.266, 18.923], [11.077, 8.418, 24.758], [5.832, 4.916, 24.755], [3.388, 8.418, 24.706], [6.445, 9.614, 18.15], [6.745, 1.325, 16.986], [9.925, 10.165, 24.326], [3.422, 6.669, 22.749], [0.894, 3.168, 22.937], [6.141, 10.168, 22.938], [4.519, 5.114, 20.332], [9.927, 3.167, 24.326], [6.772, 1.201, 19.032], [7.954, 8.498, 19.134], [5.828, 1.417, 24.757], [3.713, 3.168, 20.598], [8.635, 1.418, 24.69], [11.075, 1.416, 24.754], [2.942, 6.585, 20.363], [7.545, 3.001, 18.914], [8.638, 4.919, 24.703], [5.403, 5.551, 16.189], [7.258, 1.417, 23.225], [8.669, 3.174, 22.742], [9.597, 10.705, 20.8], [0.897, 6.668, 22.942], [11.079, 4.915, 24.756], [1.983, 8.343, 21.203], [2.011, 1.417, 23.233], [9.926, 6.664, 24.328], [2.522, 1.501, 21.131], [9.571, 8.636, 20.633], [7.261, 8.417, 23.224], [7.136, 8.216, 21.049], [5.979, 6.586, 20.627], [8.981, 6.62, 19.183], [9.225, 8.447, 17.502], [3.42, 3.163, 22.751], [10.085, 6.726, 20.888], [6.142, 3.168, 22.937], [8.39, 3.372, 20.637], [8.82, 10.235, 15.26], [1.49, 6.972, 14.505], [2.966, 9.625, 18.482], [9.938, 4.708, 20.529], [7.045, 10.081, 16.148], [4.457, 7.841, 20.613], [3.635, 10.311, 13.872], [10.45, 2.591, 17.737], [2.868, 2.022, 15.317], [4.514, 3.213, 16.924], [0.444, 10.71, 17.091], [1.352, 7.97, 17.068], [6.657, 8.197, 15.956], [8.052, 2.009, 13.787], [9.942, 6.117, 16.07], [10.337, 6.882, 17.755], [10.106, 2.17, 20.45], [7.663, 6.263, 14.609], [6.071, 0.144, 14.776], [5.358, 5.882, 11.571]]}, "run_times": ["melt and quench of 2 cells with the learned potential PET-MAD, 64 runs (163 atoms): 2,901 to 10,385 s each on 4 vCPUs (AMD EPYC, Intel Xeon).", "r²SCAN relaxation, 127 runs (163 atoms): 127 to 1,508 s each on 16 vCPUs (AMD EPYC, Intel Xeon).", "HSE06 single point, 4 runs (163 atoms): 476 to 915 s each on 16 vCPUs (AMD EPYC, Intel Xeon)."]}